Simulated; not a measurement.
{"formula": "V0.25Mo0.75", "space_group": "Im-3m", "property": "random alloy", "of": {"alloy": "V1-xMox", "x": 0.75}, "method": {"name": "r²SCAN on a special quasirandom cell of 60 atoms, at 0 K and without the entropy of mixing", "program": "The DFT code, and icet 4.0 for the arrangement", "known_error": "In our tests on six alloys of two metals, the mixing energy missed the measured or fitted one by 17 meV per atom on average, and by 48 in Cu–Au."}, "notes": ["Neither end member was found to have moments, and the cell was calculated without spin.", "The distances are means over each shared site's 8 nearest atoms.", "The formation energy is relative to bcc Mo and bcc V."], "values": {"mixing_energy_meV_per_atom": -91.7, "interaction_parameter_eV_per_shared_site": -0.489, "formation_energy_eV_per_atom": -0.09, "density_g_per_cm3": 9.37, "volume_Å3_per_atom": 15.01, "volume_above_vegards_law_percent": 0.0, "mean_nearest_neighbour_distances_Å": {"V–V": 2.69, "V–Mo": 2.68, "Mo–Mo": 2.7}}, "structure": {"cell": {"a": 3.108}, "sites": [[{"V": 0.25, "Mo": 0.75}, "2a", 0, 0, 0]], "relaxed_in": "r²SCAN", "starting_structure": "one between the relaxed V and Mo, both begun in the structure of V, which is a measured one from the Crystallography Open Database"}, "ground_state": {"method": "r²SCAN", "program": "dft", "energy_above_hull_meV_per_atom": 16}, "notes_on_the_results": {"notes": ["Among measured and predicted phases the hull is of V2Mo7 (P-3m1) and VMo2 (I4/mmm), and lies 108 meV per atom below the end members in this structure, from which the mixing energy is taken.", "The mixing energy takes the end members on their usual meshes, and would be −90.7 meV per atom with them on the cell's own k-points. In our tests on small cells of metals, the k-points left errors of up to 4 meV per atom in the mixing energy.", "The structure is the supercell's average, in V's symmetry, and the atoms lie up to 0.05 Å from its sites. A learned potential took the relaxation's first steps, and DFT finished it.", "Another structure of this formula, one built by analogy with a form of VW₃, in space group Fm-3m, lies 13 meV per atom below the crystal. That structure has a formation energy of −0.103 eV per atom and 15.0 Å³ per atom, and is listed with 4 atoms in its primitive cell. On its own mesh of k-points, that structure's gap is zero in r²SCAN."]}, "run_times": {"this_property": ["r²SCAN single point, 11 runs: from 1 s (1 atom, 9×9×9 k-mesh, spin-polarised) to 11 s (1 atom, 7,500 k-points) on 4 vCPUs (AMD EPYC), summing to 57 s.", "r²SCAN single point (60 atoms, 5×5×5 k-mesh): 23 min on 16 vCPUs (Intel Xeon).", "r²SCAN relaxation, 8 runs (1 atom): from 2 s (14×14×14 k-mesh, 4 steps) to 57 s (26×26×26 k-mesh, spin-polarised, 4 steps) on 4 vCPUs, summing to 1.9 min.", "r²SCAN relaxation (60 atoms, 60 k-points, 5 steps): 40 min on 16 vCPUs (Intel Xeon).", "r²SCAN single point with band energies, 2 runs (1 atom): 2 s (15×15×15 k-mesh, bands at 467 k-points) and 2 s (14×14×14 k-mesh, bands at 413 k-points) on 4 vCPUs.", "The learned potential PET-MAD, first guess at the structure, which DFT may not use (1 atom): 12 s on 4 vCPUs (AMD EPYC).", "The learned potential PET-MAD, relaxations of the shaken end members, with the choice of their supercell (60 atoms): 44 s on 4 vCPUs (AMD EPYC).", "icet and the learned potential PET-MAD, search for a special quasirandom structure, and its relaxation to start DFT from (60 atoms): 30 s on 4 vCPUs (AMD EPYC).", "Together these used 17 vCPU-hours.", "Its runs, timed or not, include those on its pure end members."]}}